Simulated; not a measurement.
{"formula": "Ta3Co5B2", "space_group": "P4/mbm", "property": "Raman spectrum", "method": {"name": "harmonic modes at Γ, from force constants by displacements in r²SCAN", "program": "The DFT code, with our own scripts for the modes and their symmetries", "known_error": "In our tests on 8 metals, half of 23 measured Raman lines were met within 2.1%, but three were 13 to 15% off."}, "notes": ["Only a few kinds of bond are examined in naming a mode's motion, so it may also stretch others.", "The lines' areas aren't calculated.", "Scattering by magnons is left out.", "The k-points can move a metal's low modes far: in our tests a denser mesh raised one by half in one metal, and made a large imaginary one real in another.", "The values leave out spin–orbit coupling.", "The remaining notes are on the crystal's structure and ground state.", "r²SCAN puts the magnetic metals Cr, Fe and Co too low in energy beside many of their compounds, so one that has been made can seem unstable, most of all where that element is among its competing phases.", "r²SCAN can give a metal moments that are too large, or that the real one lacks, and can choose the wrong order."], "caution": "Some of these results are doubtful; see the notes after them.", "values": {"lines_allowed_by_symmetry": 16, "strongest_line_cm-1": null, "strongest_line_percent_of_area": null, "strongest_line_efficiency_1e-9_per_cm_per_sr": null, "total_efficiency_1e-9_per_cm_per_sr": null, "lines": [{"frequency_cm-1": 95, "symmetry": "B1g", "kinetic_energy_and_motion": "Ta 73%, Co 26%"}, {"frequency_cm-1": 109, "symmetry": "Eg", "kinetic_energy_and_motion": "Ta 93%"}, {"frequency_cm-1": 127, "symmetry": "A1g", "kinetic_energy_and_motion": "Ta 85%"}, {"frequency_cm-1": 159, "symmetry": "B2g", "kinetic_energy_and_motion": "Ta 94%"}, {"frequency_cm-1": 186, "symmetry": "Eg", "kinetic_energy_and_motion": "Co 92%"}, {"frequency_cm-1": 198, "symmetry": "B1g", "kinetic_energy_and_motion": "Co 73%, Ta 26%"}, {"frequency_cm-1": 204, "symmetry": "Eg", "kinetic_energy_and_motion": "Co 98%"}, {"frequency_cm-1": 209, "symmetry": "A1g", "kinetic_energy_and_motion": "Co 86%"}, {"frequency_cm-1": 241, "symmetry": "B1g", "kinetic_energy_and_motion": "Co 95%"}, {"frequency_cm-1": 243, "symmetry": "B2g", "kinetic_energy_and_motion": "Co 94%"}, {"frequency_cm-1": 292, "symmetry": "B2g", "kinetic_energy_and_motion": "Co 98%"}, {"frequency_cm-1": 305, "symmetry": "A1g", "kinetic_energy_and_motion": "Co 98%"}, {"frequency_cm-1": 493, "symmetry": "B1g", "kinetic_energy_and_motion": "B 94%; stretches Co–B"}, {"frequency_cm-1": 543, "symmetry": "A1g", "kinetic_energy_and_motion": "B 97%; stretches Co–B"}, {"frequency_cm-1": 549, "symmetry": "B2g", "kinetic_energy_and_motion": "B 98%; stretches Co–B"}, {"frequency_cm-1": 571, "symmetry": "Eg", "kinetic_energy_and_motion": "B 97%; stretches Co–B"}], "optical_modes_by_where_symmetry_allows_them": {"Raman": "4A1g + 4B1g + 4B2g + 4Eg", "infrared": "4A2u + 11Eu", "neither Raman nor infrared": "2A1u + 4A2g + 4B1u + B2u"}}, "structure": {"cell": {"a": 8.777, "c": 2.987}, "sites": [["Ta", "2a", 0, 0, 0], ["Ta", "4g", 0.1758, 0.6758, 0], ["Co", "2c", 0, 0.5, 0.5], ["Co", "8j", 0.0682, 0.2226, 0.5], ["B", "4g", 0.3819, 0.8819, 0]], "relaxed_in": "r²SCAN", "starting_structure": "a calculated one from the Materials Project"}, "ground_state": {"method": "r²SCAN", "program": "dft", "energy_above_hull_meV_per_atom": 39, "magnetic_order": "antiferromagnetic"}, "notes_on_the_results": {"notes": ["In r²SCAN the crystal has no gap, so any laser would be in resonance.", "A separate calculation of its harmonic spectrum, by frozen waves, found no imaginary mode at its own wavevectors.", "The remaining notes are on the crystal's structure and ground state.", "In its magnetic order, a distortion shifts atoms by up to 0.03 Å, which is averaged out in the structure that is given."]}, "run_times": {"this_property": ["r²SCAN finite-difference Γ-point phonons with their ground state (80 atoms, 96 k-points, spin-polarised): 13 h on 32 vCPUs (Intel Xeon)."]}}